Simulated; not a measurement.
{"formula": "Sr2MgPd2Al", "space_group": "Ibam", "property": "Bader charges", "method": {"name": "r²SCAN, with Bader's analysis of the density", "program": "our DFT code", "known_error": "In our tests on over 100 crystals, our DFT code's and VASP's mean charges of an element differed by 0.01 e in the median, and by about 0.3 e at most, in perchlorates, where our DFT code's match a calculation with all the electrons."}, "notes": ["A Bader charge is not an oxidation state: in a salt it's usually smaller, and in an alloy it also counts how the atoms share the space.", "Our own script averages the atoms' charges, and gives any maximum of the density on a bond between two like atoms of a non-metal or metalloid to those atoms.", "Electrons between the atoms, as in an electride, count as an atom's unless the density has a maximum there."], "values": {"mean_charges_e": {"Sr": 1.27, "Mg": 1.42, "Pd": -2.63, "Al": 1.3}, "mean_basin_volumes_Å3": {"Sr": 22.8, "Mg": 7.6, "Pd": 42.7, "Al": 11.5}}, "structure": {"cell": {"a": 6.184, "b": 15.565, "c": 6.243}, "sites": [["Sr", "8j", 0.25, 0.17, 0], ["Mg", "4a", 0, 0, 0.25], ["Pd", "8j", 0.2271, 0.4062, 0], ["Al", "4b", 0.5, 0, 0.25]], "relaxed_in": "r²SCAN", "starting_structure": "a calculated one from the Alexandria database"}, "ground_state": {"method": "r²SCAN", "program": "our DFT code", "energy_above_hull_meV_per_atom": 21, "magnetic_order": "none"}, "run_times": {"this_property": ["Our DFT code, r²SCAN single point with Bader charges (12 atoms, 288 k-points): 13 s on 16 vCPUs (AMD EPYC)."]}}